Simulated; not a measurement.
{"film": "amorphous InGaZnO₄ of low density (5.24 g/cm³)", "defect": "an oxygen vacancy", "method": "Plane-wave PAW DFT in VASP 6.6.1, with the potentials In_d, Ga_d_GW, Zn, O and H, at 450 eV, in a periodic amorphous cell of about 72 metal atoms, made self-consistent at the one k-point (¼, ¼, ¼). Each run begins with a rough one in PBEsol, which in a charged cell gives a BRMIX warning, as it starts from neutral atoms. Every run is a single point at a structure that r²SCAN relaxed in our DFT code, in a cell that a learned potential had quenched. A defect's structure is a minimum from a search about one site. It needn't be the lowest there, nor its charge the stable one. The cell has one defect for about 100 O, and a uniform background cancels any charge. Its O are matched to the perfect film's by the least movement, which also names any vacant site, and a distance from the defect is from the nearest of that site and its H. r²SCAN and LAK are meta-GGAs, and HSE06 is a screened hybrid. A shift is a core electron's binding energy, as XPS sees it, less its element's mean in the perfect cell. An initial-state shift has no hole, and is that of the depth of r²SCAN's 1s level, for the metals too. A shift with the hole comes from the cost in total energy of taking an electron from one atom's O 1s, In 3d, Ga 2p or Zn 2p shell and out of the cell, while the valence electrons relax, without spin, and the atoms and the other core electrons are held. That cost less the 1s level's depth is set against its mean over eight O, or two atoms of that metal, drawn at random from the perfect cell, and the difference is added to the initial-state shift. A defect's cell is aligned with the perfect one on the levels of the half of the atoms that lie furthest from the defect. The atoms described are any hydroxyl's O, the nearest metal to any H on metal and, where electrons are trapped, the nearby metal or pair of metals whose spheres gain most s electrons in r²SCAN. Beside an H, those must also match the metals that hold the electrons in our DFT code. If that leaves no O or no metal, the most changed one is added, which is that within 4 Å whose 1s level the defect moves most, up or down. In, Ga and Zn count as bonded to O within 2.65, 2.35 and 2.5 Å, and to H within 2.45, 2.2 and 2.25, and H to O within 1.3. Sites with no such form, which can be most of them, give no value. Two sites that lead to one form count once, and a quantity is over those that have it in all its methods.", "film's_making": "The film is modelled by 8 cubic, periodic and stoichiometric cells of 168 atoms, with no surface and no hydrogen of their own. A learned potential cooled each from a melt, at 10 K/ps from 1,900 to 700 K, in a swollen box that it then released, which left it less dense, with wider voids. r²SCAN relaxed the cells to zero pressure, though a cube keeps a shear stress of about 1 GPa, and aged them: it put a vacancy (neutral, and +2) or a proton at each O, or a hydride beside each metal atom, relaxed, undid that and relaxed again, and kept any form that was over 0.04 eV lower with no O–O or metal–metal bond. A wider search can still find lower ones. A sputtered or ALD film isn't made so, and its structure may differ.", "known_errors": "An initial-state shift can have the wrong sign beside a defect: in our first 450 or so defects, r²SCAN's hole added 0.4 to 1.0 eV at a hydroxyl, and took 0.3 to 1.0 eV from a metal with trapped electrons, 0.2 ± 0.1 from a hydride's metal and 0.1 ± 0.2 from an O beside a vacancy. Beside a charged defect that was alone, with no free carriers, the shifts would be roughly 0.2 eV higher for each positive charge and lower for each negative one, which can be 100% of them, and that isn't added. The few drawn atoms leave the zero of the shifts with a hole unsure by about 0.04 eV, or 8% of a shift of 0.5 eV. In five defects' cells, a cutoff of 600 eV or four k-points moved r²SCAN's shifts by at most 0.01 eV, or 2% of their mean size. Between gases, such shifts were within about 5% of those of PySCF with all electrons, though each metal had only two or three gases. No larger cell was tried, and no second code has repeated a film.", "lab_check": "Against hydroxyls' measured O 1s shifts in eight crystalline hydroxides and oxyhydroxides, r²SCAN's were 14% (0.16 eV) off on average, mostly too small, which passes our bar of 25%. LAK's and HSE06's were 12% off. In amorphous InGaZnO₄, ZnGa₂O₄ and ZnAl₂O₄, seven separations of O 1s from a metal's line, less the same in that metal's own oxide, were 92% (0.23 eV) off in r²SCAN, which misses that bar, though the sources themselves scatter by 0.1 to 0.3 eV. The shifts of metal–metal bonds in GaSe and InSe had the right sign and were 33% too small, but are too few for a test. No shift at a vacancy or a hydride was checked.", "summary_of": "XPS shifts", "density_g/cm³": 5.24, "cells": 8, "the Ga 2p shift of a metal with a share of the trapped electrons at charge 0, with the hole, in eV": {"values": 26, "how_many_of_those_are_of_a_form_that": {"leaves a lasting rearrangement of the film": 2, "relaxes to another structure in HSE06": 1}, "mean": {"r²SCAN": -0.34, "LAK": -0.35, "HSE06": -0.38}, "standard_deviation": {"r²SCAN": 0.24, "LAK": 0.24, "HSE06": 0.26}, "least": {"r²SCAN": -0.69, "LAK": -0.69, "HSE06": -0.76}, "most": {"r²SCAN": 0.16, "LAK": 0.14, "HSE06": 0.16}}, "the Ga 2p shift of the most changed metal within 4 Å at charge +2, with the hole, in eV": {"values": 8, "how_many_of_those_are_of_a_form_that": {"leaves a lasting rearrangement of the film": 4, "lies over another that a wider search found at its site": 1}, "mean": {"r²SCAN": 0.5, "LAK": 0.5, "HSE06": 0.55}, "standard_deviation": {"r²SCAN": 0.7, "LAK": 0.71, "HSE06": 0.77}, "least": {"r²SCAN": -0.56, "LAK": -0.57, "HSE06": -0.59}, "most": {"r²SCAN": 1.62, "LAK": 1.6, "HSE06": 1.79}}, "the In 3d shift of a metal with a share of the trapped electrons at charge 0, with the hole, in eV": {"values": 19, "how_many_of_those_are_of_a_form_that": {"lies over another that a wider search found at its site": 1, "leaves a lasting rearrangement of the film": 2}, "mean": {"r²SCAN": -0.1, "LAK": -0.1, "HSE06": -0.12}, "standard_deviation": {"r²SCAN": 0.37, "LAK": 0.38, "HSE06": 0.41}, "least": {"r²SCAN": -0.7, "LAK": -0.72, "HSE06": -0.79}, "most": {"r²SCAN": 0.69, "LAK": 0.7, "HSE06": 0.8}, "mean_by_the_atom's_neighbours,_or_for_a_hydroxyl's_H_by_its_O's": {"3 O (9 values)": {"r²SCAN": -0.07, "LAK": -0.07, "HSE06": -0.08}, "4 O (9 values)": {"r²SCAN": -0.22, "LAK": -0.22, "HSE06": -0.26}}}, "the In 3d shift of the most changed metal within 4 Å at charge +2, with the hole, in eV": {"values": 6, "how_many_of_those_are_of_a_form_that": {"leaves a lasting rearrangement of the film": 3, "lies over another that a wider search found at its site": 1, "relaxes to another structure in HSE06": 1}, "mean": {"r²SCAN": 0.61, "LAK": 0.6, "HSE06": 0.69}, "standard_deviation": {"r²SCAN": 0.34, "LAK": 0.34, "HSE06": 0.38}, "least": {"r²SCAN": 0.34, "LAK": 0.31, "HSE06": 0.36}, "most": {"r²SCAN": 1.18, "LAK": 1.17, "HSE06": 1.33}}, "the O 1s shift of the most changed O within 4 Å at charge +2, with the hole, in eV": {"values": 35, "how_many_of_those_are_of_a_form_that": {"leaves a lasting rearrangement of the film": 20, "lies over another that a wider search found at its site": 4, "relaxes to another structure in HSE06": 2}, "mean": {"r²SCAN": 0.35, "LAK": 0.36, "HSE06": 0.38}, "standard_deviation": {"r²SCAN": 0.54, "LAK": 0.55, "HSE06": 0.57}, "least": {"HSE06": -1.07}, "most": {"r²SCAN": 1.34, "LAK": 1.34, "HSE06": 1.38}, "mean_by_the_atom's_neighbours,_or_for_a_hydroxyl's_H_by_its_O's": {"GaZn2 (3 values)": {"r²SCAN": 0.41, "LAK": 0.4, "HSE06": 0.4}, "In2Ga (3 values)": {"r²SCAN": 0.71, "LAK": 0.74, "HSE06": 0.78}, "In2GaZn (3 values)": {"r²SCAN": 0.41, "LAK": 0.43, "HSE06": 0.46}, "In2Zn (4 values)": {"r²SCAN": -0.2, "LAK": -0.2, "HSE06": -0.19}, "In2Zn2 (3 values)": {"r²SCAN": 0.03, "LAK": 0.02, "HSE06": 0.03}, "InGaZn (5 values)": {"r²SCAN": 0.62, "LAK": 0.64, "HSE06": 0.66}}}, "the O 1s shift of the most changed O within 4 Å at charge 0, with the hole, in eV": {"values": 33, "how_many_of_those_are_of_a_form_that": {"lies over another that a wider search found at its site": 1, "leaves a lasting rearrangement of the film": 3, "relaxes to another structure in HSE06": 1}, "mean": {"r²SCAN": 0.06, "LAK": 0.05, "HSE06": 0.05}, "standard_deviation": {"r²SCAN": 0.44, "LAK": 0.45, "HSE06": 0.46}, "least": {"r²SCAN": -0.76, "LAK": -0.81, "HSE06": -0.81}, "most": {"r²SCAN": 0.91, "LAK": 0.9, "HSE06": 0.95}, "mean_by_the_atom's_neighbours,_or_for_a_hydroxyl's_H_by_its_O's": {"GaZn2 (4 values)": {"r²SCAN": 0.43, "LAK": 0.4, "HSE06": 0.42}, "GaZn3 (3 values)": {"r²SCAN": 0.63, "LAK": 0.6, "HSE06": 0.64}, "InGa2 (5 values)": {"r²SCAN": 0.09, "LAK": 0.1, "HSE06": 0.1}, "InGaZn (8 values)": {"r²SCAN": -0.35, "LAK": -0.37, "HSE06": -0.38}}}, "the Zn 2p shift of a metal with a share of the trapped electrons at charge 0, with the hole, in eV": {"values": 14, "how_many_of_those_are_of_a_form_that": {"leaves a lasting rearrangement of the film": 2, "relaxes to another structure in HSE06": 1}, "mean": {"r²SCAN": 0.12, "LAK": 0.09, "HSE06": 0.06}, "standard_deviation": {"r²SCAN": 0.36, "LAK": 0.38, "HSE06": 0.37}, "least": {"r²SCAN": -0.48, "LAK": -0.55, "HSE06": -0.54}, "most": {"r²SCAN": 0.69, "LAK": 0.72, "HSE06": 0.65}, "mean_by_the_atom's_neighbours,_or_for_a_hydroxyl's_H_by_its_O's": {"2 O (6 values)": {"r²SCAN": 0.37, "LAK": 0.35, "HSE06": 0.33}, "3 O (8 values)": {"r²SCAN": -0.07, "LAK": -0.1, "HSE06": -0.13}}}, "the Zn 2p shift of the most changed metal within 4 Å at charge +2, with the hole, in eV": {"values": 21, "how_many_of_those_are_of_a_form_that": {"leaves a lasting rearrangement of the film": 13, "lies over another that a wider search found at its site": 2, "relaxes to another structure in HSE06": 1}, "mean": {"r²SCAN": 0.6, "LAK": 0.59, "HSE06": 0.63}, "standard_deviation": {"r²SCAN": 0.51, "LAK": 0.52, "HSE06": 0.54}, "least": {"r²SCAN": -0.73, "LAK": -0.75, "HSE06": -0.8}, "most": {"r²SCAN": 1.28, "LAK": 1.29, "HSE06": 1.35}, "mean_by_the_atom's_neighbours,_or_for_a_hydroxyl's_H_by_its_O's": {"3 O (12 values)": {"r²SCAN": 0.8, "LAK": 0.77, "HSE06": 0.85}, "4 O (9 values)": {"r²SCAN": 0.33, "LAK": 0.34, "HSE06": 0.35}}}, "the change from the perfect film in the mean initial-state shift of the O within 4 Å of the defect at charge +2, in eV": {"values": 35, "how_many_of_those_are_of_a_form_that": {"leaves a lasting rearrangement of the film": 20, "lies over another that a wider search found at its site": 4, "relaxes to another structure in HSE06": 2}, "mean": {"r²SCAN": 0.2}, "standard_deviation": {"r²SCAN": 0.2}, "least": {"r²SCAN": -0.33}, "most": {"r²SCAN": 0.58}}, "the change from the perfect film in the mean initial-state shift of the O within 4 Å of the defect at charge 0, in eV": {"values": 33, "how_many_of_those_are_of_a_form_that": {"lies over another that a wider search found at its site": 1, "leaves a lasting rearrangement of the film": 3, "relaxes to another structure in HSE06": 1}, "mean": {"r²SCAN": -0.02}, "standard_deviation": {"r²SCAN": 0.11}, "most": {"r²SCAN": 0.14}}, "the change from the perfect film in the number of the cell's O with an initial-state shift of over +0.8 eV at charge +2": {"values": 35, "how_many_of_those_are_of_a_form_that": {"leaves a lasting rearrangement of the film": 20, "lies over another that a wider search found at its site": 4, "relaxes to another structure in HSE06": 2}, "mean": {"r²SCAN": 2.09}, "standard_deviation": {"r²SCAN": 1.44}, "least": {"r²SCAN": 0.0}, "most": {"r²SCAN": 6.0}}, "the change from the perfect film in the number of the cell's O with an initial-state shift of over +0.8 eV at charge 0": {"values": 33, "how_many_of_those_are_of_a_form_that": {"lies over another that a wider search found at its site": 1, "leaves a lasting rearrangement of the film": 3, "relaxes to another structure in HSE06": 1}, "mean": {"r²SCAN": 0.55}, "standard_deviation": {"r²SCAN": 1.18}, "least": {"r²SCAN": -2.0}, "most": {"r²SCAN": 3.0}}}